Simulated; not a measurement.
{"formula": "TlAlSiO4", "space_group": "Pnma", "property": "elastic stiffness", "method": {"name": "r²SCAN, from the stresses under strains of about 1% with the atoms relaxed, at 0 K", "program": "dft", "known_error": "In our tests of r²SCAN on semiconductors and insulators without moments, the bulk modulus was typically 6% from the measured one (167 crystals), and the shear modulus 4%, mostly too high (57)."}, "notes": ["The constants are the independent ones, in Voigt's notation, with x along a and y in the plane of a and b.", "The first three moduli are a polycrystal's, as Hill's means of Reuss's and Voigt's bounds, and they give the sound speeds and the Debye temperature. The hydrostatic bulk modulus is a single crystal's, in the limit of zero pressure. The minimum conductivity is Cahill's estimate of what vibrations alone would carry in the same solid fully disordered, at high temperature, and isn't the crystal's.", "An elastically stable crystal can still have unstable vibrations.", "The values leave out spin–orbit coupling.", "The remaining notes are on the crystal's structure and ground state.", "The gap in r²SCAN is typically 20 to 30% too narrow, by our tests.", "With spin–orbit coupling a gap in r²SCAN is usually too narrow, so it needn't be nearer the real one than the gap without."], "caution": "Some of these results are doubtful; see the notes after them.", "values": {"bulk_modulus_GPa": 63.0, "shear_modulus_GPa": 34.0, "young_modulus_GPa": 86.5, "poisson_ratio": 0.27, "elastically_stable": true, "elastic_constants_GPa": {"C11": 62.4, "C12": 24.1, "C13": 17.0, "C22": 188, "C23": 83.9, "C33": 176, "C44": 37.3, "C55": 32.7, "C66": 17.4}, "density_g_per_cm3": 5.1, "hydrostatic_bulk_modulus_GPa": 50.8, "bulk_modulus_bounds_GPa": [50.8, 75.1], "shear_modulus_bounds_GPa": [30.5, 37.5], "universal_anisotropy_index": 1.6, "bulk_over_shear_modulus": 1.85, "young_moduli_along_x_y_z_GPa": [59.0, 143, 138], "linear_compressibilities_along_x_y_z_per_TPa": [14.3, 1.99, 3.35], "longitudinal_sound_speed_km_per_s": 4.61, "transverse_sound_speed_km_per_s": 2.58, "mean_sound_speed_km_per_s": 2.88, "debye_temperature_K": 347, "minimum_lattice_thermal_conductivity_W_per_m_K": 0.89}, "structure": {"cell": {"a": 8.198, "b": 5.408, "c": 9.51}, "sites": [["Tl", "4c", 0.009, 0.25, 0.1834], ["Al", "4c", 0.3079, 0.25, 0.9124], ["Si", "4c", 0.2087, 0.25, 0.5731], ["O", "4c", 0.0148, 0.25, 0.562], ["O", "4c", 0.269, 0.25, 0.734], ["O", "8d", 0.2146, 0.5075, 0.9932]], "relaxed_in": "r²SCAN", "starting_structure": "a measured one from the Crystallography Open Database"}, "ground_state": {"method": "r²SCAN", "program": "dft", "energy_above_hull_meV_per_atom": 0, "magnetic_order": "none"}, "notes_on_the_results": {"notes": ["The crystal is so anisotropic that its polycrystal's bulk modulus, and what follows from that, is only a rough guide.", "The remaining notes are on the crystal's structure and ground state.", "The crystal's relaxation began in space group P2_1/c with 28 atoms in the primitive cell, and ended within 0.03 Å of the higher symmetry of space group Pnma.", "Learned potentials relaxed some other structures of this formula and put them higher, and DFT didn't calculate them, so one may still be lower."]}, "run_times": {"this_property": ["r²SCAN relaxation in a fixed cell for the elastic constants, 9 runs (28 atoms, 54 k-points): from 12 s (1 step) to 51 s (8 steps) on 16 vCPUs (AMD EPYC), summing to 5.1 min."]}}